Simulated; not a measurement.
{"formula": "Ra2MnNpO6", "space_group": "Fm-3m", "property": "refractive index and optical absorption", "method": {"name": "r²SCAN+U by independent particles, moved to HSE06's gap, without excitons, local fields, phonons or spin–orbit coupling", "program": "dft", "known_error": "We have no test on magnets, and in our tests on 54 other crystals with direct gaps over 1.2 eV, it missed the refractive index measured below the gap by 3% on average."}, "notes": ["In a magnet one shift for all transitions is crude, and those within an ion's own shell, which colour many such crystals, are missing. With Np, spin–orbit coupling could lower the edge by anything from almost nothing to about 1.2 eV, and no value from this spectrum is corrected for that. If p, d or f levels of Np form a band edge, spin–orbit coupling mixes them, which can brighten a weak or forbidden transition, though not one that parity forbids. r²SCAN+U misplaces the f levels of Np, so the transitions from or to them are unreliable.", "Spin–orbit coupling, which is left out, splits a partly filled f shell, and may change the gap and this spectrum markedly.", "The onsets share the error of HSE06's gap. We have no test on such magnets, and in our tests on four magnetic dioxides of actinides HSE06 missed the measured gap by 0.3 eV on average.", "The remaining notes are on the crystal's structure and ground state.", "Nearly all the compounds of Ra from which the hull is built are copies of like elements' compounds, so a missing competing phase is likelier than usual.", "A partly filled 5f shell has several states in r²SCAN, and a calculation can end in one that is up to 0.1 eV per atom above the lowest, with another gap and another ranking of the magnetic orders.", "The ground state's moments on neptunium are the spins alone, without the orbital moments that spin–orbit coupling brings. The real moments on neptunium, and their order, may be quite different, or they may vanish.", "r²SCAN puts the filled 5f levels of neptunium too high and the empty ones too low, so the real gap may be much wider than r²SCAN's, as it was by 1.5 to 2 eV in our tests of three dioxides.", "With spin–orbit coupling a gap in r²SCAN+U is usually too narrow, so it needn't be nearer the real one than the gap without.", "r²SCAN+U can choose the wrong magnetic order, or give one to a crystal that really has none."], "caution": "Some of these results are doubtful; see the notes after them.", "values": {"refractive_index_at_long_wavelengths": 2.31, "electronic_permittivity": 5.34, "refractive_index_at_589_nm": 2.51, "abbe_number": null, "onset_of_direct_absorption_at_1_per_μm_eV": 2.71, "onset_above_band_gap_eV": 0.08, "onset_of_direct_absorption_at_10_per_μm_eV": 2.94, "direct_absorption_at_589_nm_per_μm": 0, "efficiency_of_an_ideal_solar_cell_0.5_μm_thick_by_direct_absorption_percent": 8.5}, "structure": {"cell": {"a": 8.531}, "sites": [["Ra", "8c", 0.25, 0.25, 0.25], ["Mn", "4a", 0, 0, 0], ["Np", "4b", 0.5, 0.5, 0.5], ["O", "24e", 0.2556, 0, 0]], "relaxed_in": "r²SCAN+U (U = 1.7 eV on Mn)", "starting_structure": "a guess, made by putting other elements into another crystal's structure, with its cell estimated from like compounds, by learned potentials and a fit to DFT's volumes"}, "ground_state": {"method": "r²SCAN+U", "program": "dft", "energy_above_hull_meV_per_atom": 0, "magnetic_order": "ferromagnetic"}, "notes_on_the_results": {"notes": ["Every transition is moved up by 0.80 eV, which makes the least direct gap 2.67 eV, as in HSE06. The band gap in HSE06 is 2.63 eV, and without phonons nothing is absorbed between the two.", "The transition across r²SCAN+U's least direct gap, at L, is forbidden or nearly so: its Kane energy 2|p|²/m is under 0.01 eV. The first transition at that point whose mean Kane energy is 1 eV or more lies 1.91 eV higher.", "Up to 10 eV, the mean ε₂, smoothed by 0.1 eV, has 5 peaks, of which the lowest in energy and the most prominent are 5.2 at 3.1 eV, 5.9 at 3.7 eV, 5.1 at 8.3 eV and 5.3 at 9.3 eV.", "The index rises by 0.2776 from 656 to 486 nm, for an Abbe number of 5.5, which doesn't count, since the crystal absorbs at or near those wavelengths.", "Sunlight (AM1.5G) offers 4.7 mA/cm² above the band gap of 2.63 eV, of which a film 500 nm thick on a mirror, with no reflection at its front, absorbs 4.0. With only the radiative loss of a perfect absorber with that gap, a film's efficiency would be 8.5%."]}, "run_times": {"this_property": ["HSE06 single point with band energies, 2 runs (10 atoms, 4×4×4 k-mesh, bands at 2 k-points, spin-polarised): 3.4 to 4.8 min each on 16 vCPUs (Intel Xeon).", "PBEsol+U single point, 2 runs (10 atoms, 16 k-points, spin-polarised): 9 s each on 4 vCPUs (Intel Xeon).", "PBEsol+U search for the lowest filling of the orbitals (10 atoms, 16 k-points, spin-polarised, light settings): 85 s on 4 vCPUs (Intel Xeon).", "r²SCAN+U single point with independent-particle optics, 2 runs (10 atoms, 6×6×6 k-mesh, spin-polarised): 42 s (1 k-point for the optics, 43 empty bands) and 5.2 min (60 empty bands, k·p interpolation between the k-points) on 4 vCPUs (Intel Xeon).", "Together these used 2.7 vCPU-hours."]}}